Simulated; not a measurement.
{"series": "Core levels of α-Al₂O₃(1-102)", "what_changes": "how the surface is ended", "about": "These values are gathered from the members' own records, and the series may have further members that aren't given here. A pair of members is compared in the methods that have both. The methods disagree on it if two put it in opposite orders, each by more than any stated margin, and it's otherwise too close to tell if one is within that margin. Signs are counted likewise. A percentage is null where the mean size is within the margin. Agreement between methods doesn't show that they're right.", "quantities": [{"quantity": "shift from the substrate's own line, of a top atom of the substrate's anion, in eV", "methods_and_checks": ["Plane-wave PAW DFT in VASP 6.6.1, as the difference of total energies with and without a core hole, corrected on a surface for the hole's periodic images. Each functional takes the same structure, which r²SCAN+rVV10 in our DFT code relaxed, mostly from a learned potential's proposal. Each element's binding energies are tied to one measured line, so the functionals' agreement on their size shows little, and it's their changes between members that test them. The runs have a frozen core, and on our test molecules r²SCAN's 2p shifts of Al, Si, P and S were on average 6 to 7% larger than all-electron PySCF's, by up to 0.6 eV, and some metals' were off by as large a share or more. A small shift whose initial- and final-state parts nearly cancel can be off by a larger one. A member with unlike atoms of an element gives the sort that its note names. Unless the quantity names an element, that atom can be of another element from one member to the next, as the one that binds comes first. Outside metals each face has its own zero, its vacuum level, so a change of binding energy between faces includes that of their potentials, and spectra wouldn't show it as it stands. Members can differ in their site and coverage, and their own records have the known errors."], "members": [{"member": "bare α-Al₂O₃(1-102)", "note": "1s of O bonded to 3 Al", "r²SCAN": -0.76, "HSE06": -0.72, "PBEsol": -0.72}, {"member": "fluorinated α-Al₂O₃(1-102), with 8.2 terminal F and 8.2 bridging F per nm²", "note": "1s of O bonded to 4 Al; only the highest 10 of the 20 such atoms; its sort is unchecked against measurements", "r²SCAN": 0.21, "HSE06": 0.21, "PBEsol": 0.21}, {"member": "hydroxylated α-Al₂O₃(1-102), with 4.1 terminal OH and 4.1 bridging OH per nm²", "note": "1s of O bonded to H and Al", "r²SCAN": 0.53, "HSE06": 0.54, "PBEsol": 0.5}], "agreement": {"margin": 0.1, "all methods": {"on_each_member's_sign": {"agree": 3, "disagree": 0}, "on_each_pair's_order": {"agree": 3, "disagree": 0}}, "HSE06 against r²SCAN": {"on_each_member's_sign": {"agree": 3, "disagree": 0}, "on_each_pair's_order": {"agree": 3, "disagree": 0}, "mean_difference": 0.0167, "mean_absolute_difference_as_percent_of_the_mean_size": 3.3, "mean_absolute_difference_in_changes_between_members_as_percent_of_their_mean_size": 3.1}, "PBEsol against r²SCAN": {"on_each_member's_sign": {"agree": 3, "disagree": 0}, "on_each_pair's_order": {"agree": 3, "disagree": 0}, "mean_difference": 0.00333, "mean_absolute_difference_as_percent_of_the_mean_size": 4.7, "mean_absolute_difference_in_changes_between_members_as_percent_of_their_mean_size": 5.4}}}, {"quantity": "shift from the substrate's own line, of a top atom of the substrate's cation, metal or semiconductor, in eV", "methods_and_checks": ["Plane-wave PAW DFT in VASP 6.6.1, as the difference of total energies with and without a core hole, corrected on a surface for the hole's periodic images. Each functional takes the same structure, which r²SCAN+rVV10 in our DFT code relaxed, mostly from a learned potential's proposal. Each element's binding energies are tied to one measured line, so the functionals' agreement on their size shows little, and it's their changes between members that test them. The runs have a frozen core, and on our test molecules r²SCAN's 2p shifts of Al, Si, P and S were on average 6 to 7% larger than all-electron PySCF's, by up to 0.6 eV, and some metals' were off by as large a share or more. A small shift whose initial- and final-state parts nearly cancel can be off by a larger one. A member with unlike atoms of an element gives the sort that its note names. Unless the quantity names an element, that atom can be of another element from one member to the next, as the one that binds comes first. Outside metals each face has its own zero, its vacuum level, so a change of binding energy between faces includes that of their potentials, and spectra wouldn't show it as it stands. Members can differ in their site and coverage, and their own records have the known errors."], "members": [{"member": "bare α-Al₂O₃(1-102)", "note": "2p3/2 of Al bonded to 5 O", "r²SCAN": 0.37, "HSE06": 0.42, "PBEsol": 0.4}, {"member": "fluorinated α-Al₂O₃(1-102), with 8.2 terminal F and 8.2 bridging F per nm²", "note": "2p3/2 of Al bonded to 3 F and 3 O; its sort is unchecked against measurements", "r²SCAN": 0.19, "HSE06": 0.21, "PBEsol": 0.2}, {"member": "hydroxylated α-Al₂O₃(1-102), with 4.1 terminal OH and 4.1 bridging OH per nm²", "note": "2p3/2 of Al bonded to 6 O; only the highest 5 of the 15 such atoms", "r²SCAN": 0.22, "HSE06": 0.24, "PBEsol": 0.22}], "agreement": {"margin": 0.1, "all methods": {"on_each_member's_sign": {"agree": 3, "disagree": 0}, "on_each_pair's_order": {"agree": 2, "disagree": 0, "too_close_to_tell": 1}}, "HSE06 against r²SCAN": {"on_each_member's_sign": {"agree": 3, "disagree": 0}, "on_each_pair's_order": {"agree": 2, "disagree": 0, "too_close_to_tell": 1}, "mean_difference": 0.03, "mean_absolute_difference_as_percent_of_the_mean_size": 11.5, "mean_absolute_difference_in_changes_between_members_as_percent_of_their_mean_size": 16.7}, "PBEsol against r²SCAN": {"on_each_member's_sign": {"agree": 3, "disagree": 0}, "on_each_pair's_order": {"agree": 2, "disagree": 0, "too_close_to_tell": 1}, "mean_difference": 0.0133, "mean_absolute_difference_as_percent_of_the_mean_size": 5.1, "mean_absolute_difference_in_changes_between_members_as_percent_of_their_mean_size": 16.7}}}]}